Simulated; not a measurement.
{"title": "On amorphous AlF₃, one Al atom takes 1 acac in exchange for the surface's halide", "sort": "ligand exchange", "process": "A model of a step in thermal atomic layer etching. Materials and reagents are varied systematically, so this pair needn't be a known or workable etch.", "surface": "amorphous AlF₃. The reacting atom is one of the top Al atoms, chosen for its low coordination. It starts with 5 F as neighbours, of which 1 F is terminal.", "notation": "Each energy is that of its equation's right side less the left, so it's negative where energy is released. What isn't in square brackets is a gas. acac is acetylacetonate.", "series": [{"series": "On fluorides and fluorinated surfaces, a metal atom takes 1 acac in exchange for the surface's halide", "what_changes": "the surface", "here": "amorphous AlF₃"}, {"series": "On surfaces of AlF₃, a metal atom takes 1 acac in exchange for the surface's halide", "what_changes": "the face or the site", "here": "amorphous AlF₃"}, {"series": "On amorphous AlF₃, one Al atom takes 1 of an anionic ligand in exchange for the surface's halide", "what_changes": "the ligand", "here": "acac"}, {"series": "On amorphous AlF₃, one Al atom takes one acac after another", "what_changes": "their number", "here": 1}], "method": {"slab": "The slab is the lowest of 16 melts that were quenched within about 25 ps by the learned potential PET-MAD with D3(BJ). Both its sides were relaxed in r²SCAN+rVV10 before its lowest atoms were held. For this record DFT relaxed all but the 46 held atoms of the slab's 104 (Al₂₆F₇₈), in a periodic cell of 11.80 by 11.80 Å at 90° (1.39 nm²) that is 30 Å high.", "dft": "Plane-wave PAW DFT in our DFT code, with a cutoff of 570 eV (around which the plane waves fade out), the Γ point alone, Gaussian smearing of 0.02 eV and a dipole correction. Each gas is one molecule in a box, at the same cutoff. Structures were converged on r²SCAN+rVV10's own forces, to 0.03 eV/Å unless a doubt says otherwise, by our optimiser, in which a learned potential only chooses the next point. Each energy is then a single point with a search for lower electronic states, magnetic ones included. The values in HSE06-D3(BJ), rev-vdW-DF2, RPBE and ωB97M-V are such single points on r²SCAN+rVV10's structures, and not those methods' own minima or saddles. RPBE has no dispersion term, so can put a state that dispersion binds, as it does a large adsorbed molecule, far too high.", "search": "Each changed surface was searched with the potential PET-MAD-S 1.6, learned from r²SCAN without spin, with D3(BJ) added, in 144 to 576 relaxations from random starts, short hot dynamics, ligands placed anew and hops of anions. Only forms in which every ligand is whole and bonded to the reacting atom, and no other metal atom has moved by over 1.6 Å, were counted. Those counts include a deeper search, from new starts and with more moves of anions, for the surface without its Al atom and 3 F. The vacancy was also searched without the limit on moves, which gained 0.1 eV at most. Molecules' shapes and spins were searched with the learned potential OrbMol-v2. DFT relaxed the lowest one or few of each, and its own lowest is given. A lower form may exist."}, "known_errors": ["This sort missed our check against the temperatures at which chlorosilanes and TiCl₄ begin to etch fluoride powders, which tests only an order. Over 17 cases, the energy of an atom's whole removal from one flat face in r²SCAN+rVV10 put 28 of 38 like pairs (74%) in the measured order, where the mark was 75% and chance gives 50%. Those cases rest on seven slabs, and no other ligand or sort of surface was tested.", "A search with twice the effort and another seed led DFT to a form of one of the changed surfaces over 0.1 eV lower in 11 of 46 repeated cases (by up to 1.33 eV). Those repeats were made without any deeper search. On halides, slabs with 1.5 to 2.1 times the atoms changed 12 cases' energies by 0.076 eV on average (2.1% of their mean size), and by at most 0.22. VASP, on the same structures and where it found the same total moments, changed 26 cases' energies by 0.035 eV on average (1.3% of their mean size), and by at most 0.18. A finer k-mesh changed 24 cases' energies by 0.007 eV on average (0.2% of their mean size), and by at most 0.08.", "With two or more ligands on the atom, one search alone can miss a far lower form. ", "Molecules and crystals passed our check of the changes between like cases, against measured or tabulated enthalpies, which include the vibrations that these energies lack. r²SCAN+rVV10's mean errors, with their shares of the enthalpies' mean size, were 0.17 eV (5%) for 19 sublimations of halides, 0.10 eV (9%) for 13 gaseous dimers and adducts, 0.31 eV (33%) for 9 gas reactions that each exchange two to four F for Cl (half of it from InF₃ alone) and 0.33 eV (35%) for 4 reactions that form gaseous acetylacetonates. In the first two groups its values mostly lie above the enthalpies. On r²SCAN+rVV10's structures the four shares were 4, 8, 50 and 52% in HSE06-D3(BJ); 11, 10, 39 and 46% in rev-vdW-DF2; 43, 42, 41 and 53% in RPBE; 4, 5, 35 and 24% in ωB97M-V.", "Energies are electronic ones, extrapolated to no smearing, with no zero-point, thermal or entropy terms and no spin–orbit coupling. They hold for this slab and coverage, and the slab's size wasn't varied for this case.", "These are differences between minima. No barrier was calculated, nor any decomposition of the ligands, and each gas is the one written molecule, though some would condense or form larger ones."], "doubts": ["An amorphous surface has many unlike sites, and this is one site of one small model."], "values": [{"quantity": "energy to take up the last ligand from its acid", "definition": "[the starting surface] + Hacac → [the surface with 1 acac on its Al atom and 1 F fewer] + HF", "eV": {"r²SCAN+rVV10": -0.47, "HSE06-D3(BJ)": -0.45, "rev-vdW-DF2": -0.38, "RPBE": 0.07, "ωB97M-V": -0.57}, "agreement": "The 4 methods with dispersion agree on the sign, and span 0.19 eV, or 40% of r²SCAN+rVV10's value. RPBE, without dispersion, has the opposite sign to r²SCAN+rVV10."}, {"quantity": "energy for the atom to leave with its ligands", "definition": "[the surface with 1 acac on its Al atom and 1 F fewer] → [the surface without its Al atom and 3 F] + AlF₂(acac)", "eV": {"r²SCAN+rVV10": 3.66, "HSE06-D3(BJ)": 3.19, "rev-vdW-DF2": 3.03, "RPBE": 1.47, "ωB97M-V": 3.56}, "agreement": "The 4 methods with dispersion agree on the sign, and span 0.63 eV, or 17% of r²SCAN+rVV10's value. RPBE, without dispersion, has the same sign as r²SCAN+rVV10."}, {"quantity": "energy for the atom to leave as its plain halide", "definition": "[the starting surface] → [the surface without its Al atom and 3 F] + AlF₃", "eV": {"r²SCAN+rVV10": 4.39, "HSE06-D3(BJ)": 3.93, "rev-vdW-DF2": 3.69, "RPBE": 2.43, "ωB97M-V": 4.2}, "agreement": "The 4 methods with dispersion agree on the sign, and span 0.70 eV, or 16% of r²SCAN+rVV10's value. RPBE, without dispersion, has the same sign as r²SCAN+rVV10."}, {"quantity": "energy of the whole removal from this site", "definition": "[the starting surface] + Hacac → [the surface without its Al atom and 3 F] + AlF₂(acac) + HF", "eV": {"r²SCAN+rVV10": 3.2, "HSE06-D3(BJ)": 2.74, "rev-vdW-DF2": 2.65, "RPBE": 1.54, "ωB97M-V": 2.99}, "agreement": "The 4 methods with dispersion agree on the sign, and span 0.55 eV, or 17% of r²SCAN+rVV10's value. RPBE, without dispersion, has the same sign as r²SCAN+rVV10."}, {"quantity": "energy to take up the last ligand from another reagent", "definition": "[the starting surface] + Sn(acac)₂ → [the surface with 1 acac on its Al atom and 1 F fewer] + SnF(acac)", "eV": {"r²SCAN+rVV10": -0.7, "HSE06-D3(BJ)": -0.68, "rev-vdW-DF2": -0.64, "RPBE": -0.49, "ωB97M-V": -0.72}, "agreement": "The 4 methods with dispersion agree on the sign, and span 0.08 eV, or 11% of r²SCAN+rVV10's value. RPBE, without dispersion, has the same sign as r²SCAN+rVV10."}, {"quantity": "energy of the whole removal from this site by that reagent", "definition": "[the starting surface] + Sn(acac)₂ → [the surface without its Al atom and 3 F] + AlF₂(acac) + SnF(acac)", "eV": {"r²SCAN+rVV10": 2.97, "HSE06-D3(BJ)": 2.51, "rev-vdW-DF2": 2.39, "RPBE": 0.97, "ωB97M-V": 2.84}, "agreement": "The 4 methods with dispersion agree on the sign, and span 0.58 eV, or 20% of r²SCAN+rVV10's value. RPBE, without dispersion, has the same sign as r²SCAN+rVV10."}], "states": {"about": "All of these are r²SCAN+rVV10's, unless a key names another method. An atom's number is its place in the cell, and a bonded neighbour is any atom within about 1.3 times the sum of the covalent radii. A slab's gap and edges are those of the whole thin slab at its k-points, surface states and underside included, so they aren't the material's own. Where a molecule has no bound empty level, its LUMO is a state of its box. The dipole is the whole cell's, and is positive where its positive end is on top. Numbers differ from state to state. Positions are those of the reacting atom, its ligands and their bonded neighbours, or of the atoms around a vacancy, with the vacuum along +z.", "each": [{"state": "the starting surface", "formula": "Al₂₆F₇₈", "bonded_neighbours_Å": {"Al17": "F99 1.64, F79 1.80, F37 1.80, F102 1.83, F95 1.86"}, "bonds_that_tie_it_to_the_surface_Å": {"Al17": [1.8, 1.8, 1.83, 1.86]}, "bader_charges_e": {"Al17": 2.64}, "gap_eV": {"r²SCAN+rVV10": 6.56, "HSE06-D3(BJ)": 7.94}, "band_edges_from_the_vacuum_eV": {"r²SCAN+rVV10": {"highest_filled": -9.36, "lowest_empty": -2.8}, "HSE06-D3(BJ)": {"highest_filled": -10.57, "lowest_empty": -2.63}}, "dipole_e_Å": 0.62, "positions_Å": "Al17 8.90 16.93 15.01; F37 7.12 16.92 14.73; F79 10.69 17.07 14.83; F95 8.91 18.77 14.82; F99 8.87 16.38 16.55; F102 8.98 15.66 13.69"}, {"state": "the surface with 1 acac on its Al atom and 1 F fewer", "formula": "Al₂₆C₅H₇O₂F₇₇", "other_starts_relaxed_by_dft_lie_higher_by_eV": [0.02, 0.07, 0.07], "bonded_neighbours_Å": {"Al17": "F37 1.81, F79 1.82, F101 1.94, F95 2.00, O110 1.82, O104 1.83"}, "bonds_that_tie_it_to_the_surface_Å": {"Al17": [1.81, 1.82, 1.94, 2.0]}, "ligands'_bonds_to_metal_atoms_Å": ["acac: O104–Al17 1.83, O110–Al17 1.82"], "rise_from_its_starting_place_Å": 0.14, "bader_charges_e": {"Al17": 2.64, "O104": -1.34, "O110": -1.34, "sum over the ligands": -0.83}, "gap_eV": {"r²SCAN+rVV10": 3.95, "HSE06-D3(BJ)": 4.8}, "band_edges_from_the_vacuum_eV": {"r²SCAN+rVV10": {"highest_filled": -6.34, "lowest_empty": -2.39}, "HSE06-D3(BJ)": {"highest_filled": -6.84, "lowest_empty": -2.04}}, "dipole_e_Å": 1.84, "positions_Å": "Al17 8.92 16.80 15.16; F37 7.14 16.92 14.81; F79 10.70 16.99 14.86; F95 8.96 18.76 14.75; F101 8.98 15.83 13.47; O104 8.88 15.08 15.79; C105 9.15 14.64 16.96; C106 9.13 13.16 17.14; C107 9.39 15.49 18.05; C108 9.23 16.87 17.95; C109 9.38 17.76 19.13; O110 8.93 17.46 16.85; H111 9.86 12.84 17.88; H112 8.14 12.86 17.48; H113 9.33 12.67 16.19; H114 9.64 15.05 19.01; H115 9.58 17.20 20.05; H116 10.20 18.45 18.95; H117 8.48 18.36 19.25"}, {"state": "Hacac", "formula": "C₅H₈O₂", "bonded_neighbours_Å": {"H1": "O8 1.03"}, "bader_charges_e": {"H1": 0.65, "O8": -1.2}}, {"state": "HF", "formula": "HF", "bonded_neighbours_Å": {"H1": "F2 0.92"}, "bader_charges_e": {"H1": 0.72, "F2": -0.72}}, {"state": "the surface without its Al atom and 3 F", "formula": "Al₂₅F₇₅", "other_starts_relaxed_by_dft_lie_higher_by_eV": [0.28, 0.29, 0.43, 0.45, 0.72], "bonded_neighbours_Å": {"F36": "Al21 1.72, Al14 1.96", "F92": "Al14 1.66", "Al10": "F100 1.73, F44 1.73, F66 1.75, F70 1.76, F59 1.83", "Al14": "F92 1.66, F35 1.85, F45 1.86, F66 1.86, F89 1.87, F36 1.96", "Al21": "F26 1.71, F36 1.72, F37 1.75, F42 1.80, F75 1.82", "Al23": "F76 1.71, F97 1.73, F59 1.74, F96 1.76, F34 1.80", "F96": "Al23 1.76, Al16 1.88", "Al16": "F30 1.63, F87 1.76, F88 1.80, F81 1.87, F96 1.88"}, "gap_eV": {"r²SCAN+rVV10": 6.15, "HSE06-D3(BJ)": 7.52}, "dipole_e_Å": 0.1, "positions_Å": "Al10 11.56 5.80 13.32; Al14 8.76 7.96 13.40; Al16 12.35 1.02 14.53; Al21 5.82 6.28 13.56; Al23 10.15 2.70 12.50; F36 7.53 6.43 13.46; F92 8.89 7.92 15.05; F96 10.89 2.07 13.97"}, {"state": "AlF₂(acac)", "formula": "AlC₅H₇O₂F₂", "bonded_neighbours_Å": {"Al1": "F2 1.65, F3 1.65, O10 1.80, O4 1.80"}, "bader_charges_e": {"Al1": 2.6, "F2": -0.88, "F3": -0.88, "O4": -1.35, "O10": -1.35}, "homo_lumo_gap_eV": {"r²SCAN+rVV10": 3.88, "HSE06-D3(BJ)": 4.72}, "positions_Å": "Al1 7.60 10.07 7.10; F2 6.19 9.71 6.33; F3 8.78 10.78 6.19; O4 7.27 11.06 8.56; C5 7.49 10.70 9.78; C6 7.14 11.71 10.81; C7 8.03 9.46 10.13; C8 8.38 8.48 9.20; C9 8.95 7.18 9.64; O10 8.25 8.62 7.93; H11 7.33 11.36 11.82; H12 6.08 11.97 10.71; H13 7.70 12.63 10.63; H14 8.18 9.25 11.18; H15 9.04 7.11 10.72; H16 9.93 7.04 9.18; H17 8.31 6.37 9.27"}, {"state": "AlF₃", "formula": "AlF₃", "bonded_neighbours_Å": {"Al1": "F4 1.63, F3 1.63, F2 1.63"}, "bader_charges_e": {"Al1": 2.6, "F4": -0.87}}, {"state": "Sn(acac)₂", "formula": "SnC₁₀H₁₄O₄", "bonded_neighbours_Å": {"Sn1": "O8 2.15, O22 2.15, O2 2.26, O16 2.26"}, "bader_charges_e": {"Sn1": 1.45, "O22": -1.25}}, {"state": "SnF(acac)", "formula": "SnC₅H₇O₂F", "bonded_neighbours_Å": {"Sn1": "F2 1.96, O9 2.13, O3 2.13"}, "bader_charges_e": {"Sn1": 1.44, "F2": -0.76, "O9": -1.25}}]}, "run_times": ["r²SCAN+rVV10 relaxation in our DFT code, with the learned potential PET-MAD choosing the steps, 16 runs (100 to 117 atoms): 39 to 170 s each on 16 vCPUs (AMD EPYC, Intel Xeon).", "r²SCAN+rVV10 single point in our DFT code, with a search for lower electronic states, 16 runs (100 to 117 atoms): 46 to 218 s each on 16 vCPUs (AMD EPYC, Intel Xeon).", "search for low forms with the learned potential PET-MAD and D3(BJ), 3 runs (100 to 117 atoms): 1,749 to 2,513 s each on 16 vCPUs (AMD EPYC, Intel Xeon).", "search for low forms with the learned potential PET-MAD and D3(BJ), 4 runs (100 to 104 atoms): 1,318 to 2,254 s each on 32 vCPUs (AMD EPYC).", "rev-vdW-DF2 single point in our DFT code, with a search for lower electronic states, 4 runs (100 to 117 atoms): 31 to 156 s each on 16 vCPUs (AMD EPYC, Intel Xeon).", "RPBE single point in our DFT code, with a search for lower electronic states, 4 runs (100 to 117 atoms): 21 to 107 s each on 16 vCPUs (AMD EPYC, Intel Xeon, Intel Xeon Platinum 8259CL).", "HSE06-D3(BJ) single point in our DFT code, with a search for lower electronic states, 2 runs (100 to 104 atoms): 11 s each on one H200.", "ωB97M-V single point in our DFT code, with a search for lower electronic states, 2 runs (100 to 104 atoms): 31 to 33 s each on one H200.", "HSE06-D3(BJ) single point in our DFT code, with a search for lower electronic states (117 atoms): 553 s on 16 vCPUs (Intel Xeon).", "ωB97M-V single point in our DFT code, with a search for lower electronic states (117 atoms): 1,223 s on 16 vCPUs (Intel Xeon).", "search for a molecule's low forms with the learned potential OrbMol-v2, 6 runs (2 to 29 atoms): 16 to 932 s each on 8 vCPUs (AMD EPYC).", "r²SCAN+rVV10 relaxation of a molecule in our DFT code, with the learned potential OrbMol-v2 choosing the steps, 6 runs (2 to 29 atoms): 12 to 823 s each on 16 vCPUs (AMD EPYC).", "r²SCAN+rVV10 single point of a molecule in our DFT code, with a search for lower electronic states, 4 runs (2 to 16 atoms): 29 to 53 s each on 8 vCPUs (AMD EPYC).", "rev-vdW-DF2 single point of a molecule in our DFT code, with a search for lower electronic states, 4 runs (2 to 16 atoms): 18 to 34 s each on 8 vCPUs (AMD EPYC).", "RPBE single point of a molecule in our DFT code, with a search for lower electronic states, 4 runs (2 to 16 atoms): 9 to 20 s each on 8 vCPUs (AMD EPYC).", "HSE06-D3(BJ) single point of a molecule in our DFT code, with a search for lower electronic states, 3 runs (15 to 29 atoms): 13 to 19 s each on one H200.", "ωB97M-V single point of a molecule in our DFT code, with a search for lower electronic states, 4 runs (15 to 29 atoms): 18 to 29 s each on one H200.", "HSE06-D3(BJ) single point of a molecule in our DFT code, with a search for lower electronic states, 2 runs (2 to 4 atoms): 19 to 20 s each on 8 vCPUs (AMD EPYC).", "ωB97M-V single point of a molecule in our DFT code, with a search for lower electronic states, 2 runs (2 to 4 atoms): 63 to 66 s each on 8 vCPUs (AMD EPYC).", "HSE06-D3(BJ) single point in our DFT code, with a search for lower electronic states (100 atoms): 17 s on one H100.", "ωB97M-V single point in our DFT code, with a search for lower electronic states (100 atoms): 36 s on one H100.", "r²SCAN+rVV10 single point of a molecule in our DFT code, with a search for lower electronic states, 2 runs (17 to 29 atoms): 33 to 47 s each on 16 vCPUs (AMD EPYC).", "rev-vdW-DF2 single point of a molecule in our DFT code, with a search for lower electronic states, 2 runs (17 to 29 atoms): 25 to 32 s each on 16 vCPUs (AMD EPYC).", "RPBE single point of a molecule in our DFT code, with a search for lower electronic states, 2 runs (17 to 29 atoms): 17 s each on 16 vCPUs (AMD EPYC).", "HSE06-D3(BJ) single point of a molecule in our DFT code, with a search for lower electronic states (17 atoms): 13 s on one H100."]}